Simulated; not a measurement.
{"formula": "Cu2InAlS4", "space_group": "I-42m", "property": "relaxed structure and formation energy", "method": {"name": "r²SCAN", "program": "dft", "known_error": "On compounds other than oxides and halides in our tests, it missed measured formation enthalpies by 0.06 eV per atom and volumes by 1.6% on average. Its competing phases and elements may have used one too. Put on one zero, their energies agreed within 0.13 meV per atom in nine of ten, but about one magnetic run in fifty ended in another state."}, "notes": ["A learned potential took the relaxation's first steps, and DFT finished it. No distortion of lower symmetry was looked for, except any that an order of spins or orbitals brings, so the crystal may be unstable against one.", "The hull is built from a list of measured and predicted phases of these elements, in the same method. Most of those were relaxed by a learned potential and then loosely by DFT, which in a few left the potential's cell as it was.", "In our tests the cohesive energies of 22 transition metals missed by 0.4 eV per atom on average, and a compound carries its elements' errors in proportion.", "r²SCAN puts Cu's and Ag's filled d levels too high, so such a compound's gap is typically 0.6 to 1.1 eV too narrow, and can close."], "structure": {"cell": {"a": 5.416, "c": 10.739}, "sites": [["Cu", "4d", 0, 0.5, 0.25], ["In", "2a", 0, 0, 0], ["Al", "2b", 0, 0, 0.5], ["S", "8i", 0.2325, 0.2325, 0.3689]], "relaxed_in": "r²SCAN", "before_relaxation": {"source": "a calculated one from the Alexandria database", "space_group": "I-42m", "cell": {"a": 5.46, "c": 10.822}, "sites": [["Cu", "4d", 0, 0.5, 0.25], ["In", "2a", 0, 0, 0], ["Al", "2b", 0, 0, 0.5], ["S", "8i", 0.2319, 0.2319, 0.3685]]}}, "values": {"formation_energy_eV_per_atom": -0.801, "energy_above_hull_meV_per_atom": 4, "cohesive_energy_eV_per_atom": 4.0, "band_gap_eV": 0.89, "gap_is_direct": true, "least_direct_gap_eV": 0.89, "density_g_per_cm3": 4.19, "volume_Å3_per_atom": 19.69, "magnetic_order": "none", "dimensions_of_bonding": 3, "is_polar": false, "nearest_neighbours_Å": {"Al–S": 2.27, "Cu–S": 2.31, "In–S": 2.49}, "neighbours": {"Cu": "4 S at 2.31 Å [CuS₄ tetrahedron]", "In": "4 S at 2.49 Å [InS₄ tetrahedron]", "Al": "4 S at 2.27 Å [AlS₄ tetrahedron, angles 103 to 113°]", "S": "1 Al at 2.27 Å, 2 Cu at 2.31 Å and 1 In at 2.49 Å"}, "shortest_distances_of_other_pairs_Å": {"Cu–In": 3.81, "Cu–Al": 3.81, "Cu–Cu": 3.83, "In–Al": 3.83}, "lowest_mixture_of_other_formulas": [{"formula": "CuAlS2", "space_group": "I-42d", "share_of_atoms": 0.5, "formation_energy_eV_per_atom": -0.971, "structure_is_from": "the Materials Project"}, {"formula": "CuInS2", "space_group": "I-42d", "share_of_atoms": 0.5, "formation_energy_eV_per_atom": -0.64, "structure_is_from": "the Materials Project"}], "energy_above_that_mixture_meV_per_atom": 4}, "notes_on_the_results": {"notes": ["Through its 4 S, Cu shares corners with 4 Cu (Cu–S–Cu 112°), 4 In and 4 Al. Through its 4 S, In shares corners with 8 Cu and 4 Al. Through its 4 S, Al shares corners with 8 Cu and 4 In.", "The formation energy is relative to fcc Cu, tetragonal In, fcc Al and orthorhombic S₈.", "Another structure of this formula, one from the Materials Project in space group I-4, lies 1 meV per atom above the crystal, which counts as a tie, and has nearly the same volume.", "No moments survive from a start with parallel spins.", "The band gap is direct, at Γ."]}, "run_times": {"relaxation_and_ground_state": ["The learned potential PET-MAD, first guess at the structure, which DFT may not use (8 atoms): 10 s on 4 vCPUs (Intel Xeon).", "r²SCAN single point, 3 runs (8 atoms): from 10 s (245 k-points) to 11 s (256 k-points) on 4 vCPUs (AMD EPYC), summing to 32 s.", "r²SCAN relaxation (8 atoms, 147 k-points, 3 steps): 13 s on 4 vCPUs (AMD EPYC).", "r²SCAN single point with band energies, 2 runs (8 atoms, 147 k-points): 9 s (bands at 3 k-points) and 20 s (bands at 90 k-points) on 4 vCPUs (AMD EPYC).", "Together these used 5.6 vCPU-minutes."]}}